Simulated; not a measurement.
{"formula": "Ti4Mo3", "space_group": "C2/m", "property": "magnetic moments under pressure", "method": {"name": "r²SCAN, from cells of slightly less and more volume with the shape and atoms relaxed, at 0 K", "program": "dft", "known_error": "In our tests of r²SCAN on three strongly magnetic metals, the net moment's fall with pressure was within 12% of the measured one in two of them, but three times too small in YFe₂, and in 29 crystals whose d ln m/d ln V was 1 or more, another meta-GGA found no magnetic order in half, and typically differed by a factor of two in the rest."}, "caution": "Some of these results are doubtful; see the notes after them.", "structure": {"cell": {"a": 9.621, "b": 4.459, "c": 5.285, "beta": 96.7}, "sites": [["Ti", "4i", 0.2767, 0, 0.1657], ["Ti", "4i", 0.4211, 0, 0.7146], ["Mo", "2a", 0, 0, 0], ["Mo", "4i", 0.1345, 0, 0.5868]], "relaxed_in": "r²SCAN", "starting_structure": "a guess, made by putting other elements into another crystal's structure, and relaxing or resizing it with learned potentials"}, "values": {"log_moment_slope_with_log_volume": null, "hydrostatic_bulk_modulus_GPa": 166}, "ground_state": {"method": "r²SCAN", "program": "dft", "energy_above_hull_meV_per_atom": 9, "magnetic_order": "ferromagnetic", "kind_of_order_is_decided_in_this_method": false}, "notes_on_the_results": {"notes": ["With 2% less and more volume (steps of 0.02 in ln V), and the shape and atoms relaxed, in the same magnetic order, the pressure changes by +3.44 and −3.20 GPa, which is a bulk modulus of 166 GPa. Each 1% of volume changes a by 0.29%, b by 0.39% and c by 0.32%, and the angles too.", "The integral of the spin density's size, which is 0.08 μB per atom, changes by −3.44% when squeezed and by +2.04% when stretched. Those make no single slope, as where the spin state changes. The squeezed side alone gives a d ln m/d ln V of 1.72 and the stretched side 1.02, and neither counts as a result.", "The remaining notes are on the crystal's structure and ground state.", "The magnetic order is undecided, since the lowest states are too close to rank with confidence. DFT often gives a metal weak moments that the real one lacks, so this one's may not be real."]}, "run_times": {"this_property": ["r²SCAN relaxation in a fixed cell, 9 runs (7 atoms, 864 k-points, spin-polarised): from 23 s (2 steps) to 56 s (4 steps) on 16 vCPUs (AMD EPYC), summing to 6.0 min."]}}